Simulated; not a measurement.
{"material": "amorphous As₇Se₉₃", "nominal_atomic_percent": {"As": 7.0, "Se": 93.0}, "how_its_cells_were_made": "A learned potential (a NEP) cooled 6 melts of about 101 atoms (starting temperature 1200 K) at 0.7 K/ps, under 0.3 GPa, and another, PET-MAD, annealed them. VASP, in r²SCAN+rVV10 without spin, then relaxed each glass's atoms and volume at 0 K. The melts were cooled under a load, which was chosen to bring six trial glasses near their measured densities. So fast a quench leaves more disorder than a real glass has, and the composition may really crystallise or unmix.", "cell": "Number 2 of 6. One cell's values scatter about the glass's.", "atoms_in_the_cell": {"As": 6, "Se": 92}, "structure": {"method": "A learned potential's quench, last relaxed in r²SCAN+rVV10 by our DFT code.", "cubic_cell_side_angstrom": 14.584, "positions_angstrom": {"As": [[6.99, 2.71, 10.05], [14.26, 11.09, 2.86], [11.79, 2.83, 8.93], [2.21, 1.76, 10.96], [3.94, 1.51, 7.56], [7.96, 7.25, 3.17]], "Se": [[10.74, 1.11, 10.27], [6.23, 10.31, 4.2], [10.16, 7.87, 3.92], [1.08, 1.19, 0.45], [13.48, 11.86, 5.06], [11.85, 8.27, 9.23], [5.42, 4.34, 9.18], [6.87, 6.91, 6.93], [4.98, 9.46, 10.02], [11.85, 5.02, 1.46], [10.44, 6.38, 5.73], [9.88, 3.8, 7.83], [12.91, 7.48, 12.96], [2.82, 12.92, 12.44], [12.41, 9.52, 12.05], [9.78, 2.3, 6.0], [2.45, 11.97, 4.92], [8.2, 5.46, 1.51], [2.06, 6.41, 2.2], [4.84, 8.52, 13.6], [12.46, 10.95, 14.05], [11.61, 9.6, 1.13], [4.92, 8.23, 6.77], [9.67, 13.04, 13.06], [1.05, 4.45, 5.29], [5.83, 13.2, 7.78], [11.9, 4.72, 4.86], [12.8, 0.21, 10.91], [3.1, 2.03, 5.31], [3.69, 2.89, 13.86], [1.86, 10.26, 3.39], [9.87, 4.14, 2.42], [13.64, 8.16, 6.11], [9.52, 8.58, 9.55], [0.69, 7.77, 13.34], [3.57, 13.71, 7.63], [8.47, 12.59, 4.73], [11.03, 12.55, 2.53], [8.53, 8.51, 14.1], [5.23, 12.07, 3.13], [8.79, 11.43, 11.59], [10.26, 14.03, 4.28], [9.29, 11.15, 6.37], [0.94, 2.77, 2.15], [12.58, 2.05, 13.74], [6.73, 1.99, 4.37], [7.11, 3.64, 12.29], [5.28, 14.15, 0.33], [0.12, 2.97, 11.3], [1.9, 2.25, 8.61], [9.4, 12.89, 8.05], [6.34, 13.58, 10.1], [6.15, 4.68, 6.96], [1.94, 13.74, 1.44], [7.39, 0.57, 0.48], [4.78, 0.75, 4.23], [4.92, 4.43, 12.6], [6.74, 7.14, 13.44], [1.44, 5.6, 13.53], [10.38, 11.81, 9.85], [1.41, 4.93, 11.24], [7.76, 1.18, 6.42], [5.3, 1.01, 10.59], [3.15, 10.7, 9.2], [11.06, 0.6, 0.26], [9.86, 5.24, 11.23], [0.06, 0.76, 6.27], [8.31, 0.42, 12.92], [8.69, 6.39, 9.5], [4.34, 3.38, 1.54], [12.61, 14.46, 7.24], [13.49, 8.86, 2.38], [0.79, 7.86, 9.47], [4.61, 8.53, 4.48], [1.9, 6.58, 4.54], [13.29, 13.27, 9.05], [13.39, 2.37, 3.08], [13.82, 0.29, 4.11], [1.53, 14.02, 10.83], [7.8, 9.16, 1.65], [1.31, 12.45, 14.2], [5.4, 10.28, 12.18], [1.2, 8.01, 7.22], [1.21, 10.09, 10.3], [11.99, 4.76, 10.4], [4.27, 5.69, 1.75], [11.66, 4.21, 13.87], [0.75, 11.47, 6.45], [13.66, 4.71, 6.47], [12.65, 13.79, 1.43], [12.49, 9.67, 7.41], [5.53, 11.87, 0.72]]}}, "density": {"method": "The volume that VASP's r²SCAN+rVV10 gave after the learned potential's quench.", "known_error": "It was about 4% under the measured density in 32 chalcogenide glasses and films.", "g_per_cm3": 4.13}, "thermal_conductivity": {"method": "Calculated by the harmonic theory of Allen and Feldman, in r²SCAN+rVV10 without spin, by our plane-wave PAW DFT code. That relaxed the cell's atoms again at its volume, to 0.003 eV/Å, and found its force constants by perturbation theory, at 300 eV and Γ. They were interpolated to 4×4×4 wavevectors, with the long-ranged forces of the Born charges. A mode's diffusivity sums its couplings to the others by the heat flux, and we gave that sum's delta function a Gaussian's standard deviation of 0.34 meV, which is four spacings of the lower half of the modes. The modes have Bose–Einstein statistics, and the structure is frozen at every temperature. Anharmonicity, the long free paths of sound waves, any electrons' heat and a film's interfaces are left out.", "known_error": "It usually reads low, and it failed its check on changes. For about 35 chalcogenide glasses and films at room temperature, it gave a median of about 0.75 of the measured value, and 0.6 to 1.15 for eight in ten. Most bulk selenides read about 0.7, as did Ge₂Sb₂Te₅, the best-measured film, while one laboratory's films and two Te-rich glasses mostly read high. It followed the changes among bulk Ge–Ga–Se glasses, but among like tellurides it did worse than assuming none. Other temperatures are unchecked, and many such glasses soften or crystallise below 600 K.", "at_300_k_w_per_m_k": 0.132, "along_x_y_and_z_at_300_k_w_per_m_k": [0.123, 0.119, 0.153], "by_temperature_w_per_m_k": {"100 K": 0.122, "150 K": 0.128, "200 K": 0.13, "250 K": 0.131, "300 K": 0.132, "400 K": 0.132, "500 K": 0.133, "600 K": 0.133}}, "dielectric_response": {"method": "Perturbation theory in r²SCAN+rVV10 by our DFT code, on one shifted k-point, with the ions' part from the harmonic modes at Γ. One soft mode can dominate that part in a cell.", "known_error": "These weren't checked against measurements, and defect levels in a quenched cell's gap can inflate them. In 99 chalcogenide cells the electronic constant was a median 6% above that of a method in VASP, and the static one 9%.", "electronic_dielectric_constant": 7.11, "static_dielectric_constant": 8.48, "mean_born_charges_e": {"As": 1.39, "Se": -0.09}}, "run_times": ["r²SCAN+rVV10 relaxation, perturbation theory with a field and Allen–Feldman sums in our DFT code (98 atoms): 1,025 s on 16 vCPUs (AMD EPYC)."]}